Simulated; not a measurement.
{"formula": "Sr3Mg7Pt4", "space_group": "C2/m", "property": "optical response and colour of a metal", "method": {"name": "r²SCAN", "program": "dft", "known_error": "In our tests on 21 metals, its reflectance near 633 nm missed the measured one by 4 percentage points in the median, but by 19 to 28 in copper, TiN and AuAl₂, and in an earlier test by 38 in VN."}, "notes": ["The spectrum is that of independent particles, without local fields or spin–orbit coupling. The free electrons' damping isn't calculated, but taken as 0.1 eV. The transitions between bands are smeared by 0.1 eV, and their lifetimes, which would smooth peaks and dips, are left out.", "A reflectance is a flat surface's at normal incidence, and the colour is that of its mirror reflection in daylight. They and ε are means over polarisations. The film is free-standing and has that mean ε, and the sunlight is AM1.5G. The sphere is far smaller than the wavelength, and a value for a range is a mean over photon energy.", "The lowest plasmon is taken as the first energy at which ε₁ rises through zero with an ε₂ under 2, or under 5 if that zero is sharp. The strongest peak of energy loss can lie far higher."], "values": {"unscreened_plasma_energy_of_free_electrons_eV": 3.7, "least_unscreened_plasma_energy_over_polarisations_eV": 3.3, "polarisation_of_plasmon_and_onset": "in the direction in which the crystal conducts best", "lowest_plasmon_eV": 7.57, "interband_onset_eV": null, "reflectance_percent": {"450 nm": 55, "550 nm": 66, "633 nm": 67, "650 nm": 67}, "permittivity_at_633_nm": {"ε1": -11, "ε2": 14}, "interband_ε2": {"0.5 eV": 79, "0.75 eV": 52, "1 eV": 35, "1.25 eV": 28, "1.5 eV": 23, "2 eV": 14, "3 eV": 6.7, "5 eV": 3.1}, "plasmonic_quality_−ε1/ε2_at_633_nm": 0.77, "colour_CIELAB": {"L*": 85, "a*": -3, "b*": 8, "C*": 9}, "sunlight_absorbed_by_an_opaque_piece_percent": 33, "daylight_through_a_10_nm_film_percent": 34, "width_of_hyperbolic_range_eV": 0.0, "absorption_of_a_small_sphere_in_water_um2_per_um3": {"400 to 700 nm": 28, "700 to 1350 nm": 4.9}, "mean_interband_ε2_from_800_to_2500_nm": 40}, "structure": {"cell": {"a": 16.804, "b": 4.397, "c": 10.589, "beta": 125.22}, "sites": [["Sr", "2a", 0, 0, 0], ["Sr", "4i", 0.3059, 0, 0.2923], ["Mg", "2c", 0, 0, 0.5], ["Mg", "4i", 0.1698, 0, 0.4257], ["Mg", "4i", 0.3156, 0, 0.9822], ["Mg", "4i", 0.4897, 0, 0.716], ["Pt", "4i", 0.1077, 0, 0.8175], ["Pt", "4i", 0.3345, 0, 0.7265]], "relaxed_in": "r²SCAN", "starting_structure": "a calculated one from the Alexandria database"}, "ground_state": {"method": "r²SCAN", "program": "dft", "energy_above_hull_meV_per_atom": 34, "magnetic_order": "none"}, "notes_on_the_results": {"notes": ["The free electrons' plasma energy is 3.70 eV (4.0 along b, 3.7 nearly perpendicular to the bc plane and 3.3 at 6° from c). The plasmon is given for light polarised in the direction in which the crystal conducts best. With the transitions between bands, the lowest plasmon lies at 7.57 eV, where that polarisation's ε₁ rises through zero and ε₂, with the free electrons' part, is 2.0.", "For light polarised in the direction in which the crystal conducts best, the ε₂ of the transitions between bands is already over 1 at 0.3 eV, the lowest energy that is looked at, so no onset is given. A clear window, in which it stays under 1 just above the plasmon, is looked for only where the plasmon lies under 5 eV.", "At 633 nm, depending on the polarisation, the reflectance runs from 64 to 71%, a contrast of 7 points.", "The absorption of a small sphere of it in water has no strong, clear peak between 0.5 and 5 eV, but rises to 148 μm² per μm³ by 5 eV. The sphere's plasmon needs ε₁ near −3.5 and a small ε₂.", "From 6.98 eV to 7.93 eV, ε₁ is negative for one polarisation and positive for another. But to count as hyperbolic it has to be larger in size than ε₂ in both, and no such range is 0.05 eV wide. Within that stretch it comes nearest at 7.20 eV, where ε is −0.19 + 1.8i at 56° from c and 0.16 + 2.1i at 21° from a."]}, "run_times": {"this_property": ["r²SCAN single point with independent-particle optics (14 atoms, 200 k-points, 100-point k-mesh for the optics, 213 bands, k·p interpolation between the k-points): 78 s on 16 vCPUs (AMD EPYC)."]}}